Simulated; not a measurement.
{"formula": "Sr3GeO5", "space_group": "P4/ncc", "property": "spin–orbit splittings at the band edges", "method": {"name": "r²SCAN with spin–orbit coupling", "program": "dft", "known_error": "In our tests on 11 semiconductors with no atom heavier than tellurium, r²SCAN's split-off energies were typically 5% under the measured ones (in Carrier and Wei, arXiv:cond-mat/0403409), while its gaps are usually too narrow, and its spin splittings have had only one test against measurement (Sakano et al., arXiv:1205.3005)."}, "notes": ["The bands, and so the gap, were made self-consistent with spin–orbit coupling, with no atom moved.", "The crystal has an inversion, which with time reversal keeps every level twofold, so no band's spins are split.", "The remaining notes are on the crystal's structure and ground state.", "The gap in r²SCAN is typically 20 to 30% too narrow, by our tests."], "caution": "The crystal's structure or ground state is in some doubt; see the notes after the results.", "structure": {"origin_choice": 2, "cell": {"a": 7.073, "c": 11.117}, "sites": [["Sr", "4c", 0.25, 0.25, -0.0114], ["Sr", "8f", 0.0559, 0.9441, 0.25], ["Ge", "4b", 0.75, 0.25, 0], ["O", "4c", 0.25, 0.25, 0.2079], ["O", "16g", 0.163, 0.5755, 0.4023]], "relaxed_in": "r²SCAN", "starting_structure": "a calculated one from the Materials Project"}, "values": {"r²SCAN_gap_without_the_coupling_eV": 3.67, "r²SCAN_gap_with_the_coupling_eV": 3.67, "valence_top_at": "Γ", "conduction_bottom_at": "Γ", "valence_spin_splitting_meV": 0, "valence_spin_splitting_coefficient_α_eV_Å": 0, "conduction_spin_splitting_meV": 0, "conduction_spin_splitting_coefficient_α_eV_Å": 0}, "ground_state": {"method": "r²SCAN", "program": "dft", "energy_above_hull_meV_per_atom": 6, "magnetic_order": "none"}, "notes_on_the_results": {"notes": ["Without the coupling, neither edge is a threefold level that lies clear of the other bands, so no split-off energy is given.", "The remaining notes are on the crystal's structure and ground state.", "The crystal's relaxation moved far from the starting structure."]}, "run_times": {"this_property": ["r²SCAN+SOC single point with band energies (36 atoms, 16 k-points, with a search for the band edges over many further k-points): 31 s on 16 vCPUs (AMD EPYC)."]}}